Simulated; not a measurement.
{"title": "On amorphous SiO₂ with 1.4 free OH per nm², TaF₅ converts the oxide: one Si atom leaves with F ligands, and the rest of the reagent stays", "sort": "conversion", "process": "A model of a step in thermal atomic layer etching. Materials and reagents are varied systematically, so this pair needn't be a known or workable etch.", "surface": "amorphous SiO₂ with 1.4 free OH per nm². The reacting atom is one of the top Si atoms, chosen for its low coordination. It starts with 4 O as neighbours.", "notation": "Each energy is that of its equation's right side less the left, so it's negative where energy is released. What isn't in square brackets is a gas.", "series": [{"series": "On oxides, TaF₅ converts the oxide: a metal atom leaves with F ligands, and the rest of the reagent stays", "what_changes": "the surface", "here": "amorphous SiO₂ with 1.4 free OH per nm²"}, {"series": "On amorphous SiO₂ with 1.4 free OH per nm², a reagent converts the oxide: one Si atom leaves with F ligands, and the rest of the reagent stays", "what_changes": "the reagent", "here": "TaF₅"}], "method": {"slab": "The slab was cut from a glass that the learned potential PET-MAD-S 1.6 quenched from the melt, and that r²SCAN+rVV10 relaxed to zero stress. Its lower part is held, and the cut bonds there are capped with H or OH. That potential chose which silanols to condense, and annealed the top, and r²SCAN+rVV10 then chose among several forms. For this record DFT relaxed all but the 34 held atoms of the slab's 95 (Si₂₉H₈O₅₈), in a periodic cell of 12.05 by 12.04 Å at 91° (1.45 nm²) that is 30 Å high.", "dft": "Plane-wave PAW DFT in our DFT code, with a cutoff of 570 eV (around which the plane waves fade out), the Γ point alone, Gaussian smearing of 0.02 eV and a dipole correction. Each gas is one molecule in a box, at the same cutoff. Structures were converged on r²SCAN+rVV10's own forces, to 0.03 eV/Å unless a doubt says otherwise, by our optimiser, in which a learned potential only chooses the next point. Each energy is then a single point with a search for lower electronic states, magnetic ones included. The values in HSE06-D3(BJ), rev-vdW-DF2, RPBE and ωB97M-V are such single points on r²SCAN+rVV10's structures, and not those methods' own minima or saddles. RPBE has no dispersion term, so can put a state that dispersion binds, as it does a large adsorbed molecule, far too high.", "search": "Each changed surface was searched with the potential PET-MAD-S 1.6, learned from r²SCAN without spin, with D3(BJ) added, in 576 relaxations from random starts, short hot dynamics, ligands placed anew and hops of anions. Only forms in which every ligand is whole and bonded to some metal atom or the new centre, and no other metal atom has moved by over 1.6 Å, were counted. None was counted in which a bridge between two other Si has opened. Those counts include a deeper search, from new starts and with more moves of anions, for the surface with 1 Ta in place of its Si atom, and 1 F adsorbed. Molecules' shapes and spins were searched with the learned potential OrbMol-v2. DFT relaxed the lowest one or few of each, and its own lowest is given. A lower form may exist."}, "known_errors": ["This sort of step hasn't been checked against measurements on surfaces.", "A search with twice the effort and another seed led DFT to a form of one of the changed surfaces over 0.1 eV lower in 11 of 46 repeated cases (by up to 1.33 eV). Those repeats were made without any deeper search. On halides, slabs with 1.5 to 2.1 times the atoms changed 12 cases' energies by 0.076 eV on average (2.1% of their mean size), and by at most 0.22. VASP, on the same structures and where it found the same total moments, changed 26 cases' energies by 0.035 eV on average (1.3% of their mean size), and by at most 0.18. A finer k-mesh changed 24 cases' energies by 0.007 eV on average (0.2% of their mean size), and by at most 0.08.", "With two or more ligands on the atom, one search alone can miss a far lower form. ", "Molecules and crystals passed our check of the changes between like cases, against measured or tabulated enthalpies, which include the vibrations that these energies lack. r²SCAN+rVV10's mean errors, with their shares of the enthalpies' mean size, were 0.17 eV (5%) for 19 sublimations of halides, 0.10 eV (9%) for 13 gaseous dimers and adducts, 0.31 eV (33%) for 9 gas reactions that each exchange two to four F for Cl (half of it from InF₃ alone) and 0.33 eV (35%) for 4 reactions that form gaseous acetylacetonates. In the first two groups its values mostly lie above the enthalpies. On r²SCAN+rVV10's structures the four shares were 4, 8, 50 and 52% in HSE06-D3(BJ); 11, 10, 39 and 46% in rev-vdW-DF2; 43, 42, 41 and 53% in RPBE; 4, 5, 35 and 24% in ωB97M-V.", "Energies are electronic ones, extrapolated to no smearing, with no zero-point, thermal or entropy terms and no spin–orbit coupling. They hold for this slab and coverage, and the slab's size wasn't varied for this case.", "These are differences between minima. No barrier was calculated, nor any decomposition of the ligands, and each gas is the one written molecule, though some would condense or form larger ones.", "A conversion counts from the free reagent and the bare surface, so it includes the binding of all that stays. The merely adsorbed reagent may lie far lower, so a negative value doesn't show that the oxide is etched."], "doubts": ["This is one patch of 1.5 nm² of one glass, whose sites differ from each other and from other patches'. It has strained small rings, and hollows about 5 Å deep. Its two silanols are a vicinal pair, with no hydrogen bond. One top Si is strongly flattened, and may be unusually reactive.", "The reacting Si is in a strained three-membered ring, so it's probably more reactive than most of a silica surface."], "values": [{"quantity": "energy of the conversion", "definition": "[the starting surface] + TaF₅ → [the surface with 1 Ta in place of its Si atom, and 1 F adsorbed] + SiF₄", "eV": {"r²SCAN+rVV10": -1.25, "HSE06-D3(BJ)": -1.31, "rev-vdW-DF2": -1.04, "RPBE": -0.58, "ωB97M-V": -1.22}, "agreement": "The 4 methods with dispersion agree on the sign, and span 0.27 eV, or 22% of r²SCAN+rVV10's value. RPBE, without dispersion, has the same sign as r²SCAN+rVV10."}], "notes": ["In the converted surface, 1 of the surface's own O has changed site. That state's energy includes this, on which the methods can differ much."], "states": {"about": "All of these are r²SCAN+rVV10's, unless a key names another method. An atom's number is its place in the cell, and a bonded neighbour is any atom within about 1.3 times the sum of the covalent radii. A slab's gap and edges are those of the whole thin slab at its k-points, surface states and underside included, so they aren't the material's own. Where a molecule has no bound empty level, its LUMO is a state of its box. The dipole is the whole cell's, and is positive where its positive end is on top. Numbers differ from state to state. Positions are those of the reacting atom, its ligands and their bonded neighbours, or of the atoms around a vacancy, with the vacuum along +z.", "each": [{"state": "the starting surface", "formula": "Si₂₉H₈O₅₈", "bonded_neighbours_Å": {"Si79": "O94 1.62, O70 1.62, O68 1.65, O80 1.67"}, "bonds_that_tie_it_to_the_surface_Å": {"Si79": [1.62, 1.65, 1.67]}, "bader_charges_e": {"Si79": 3.34}, "gap_eV": {"r²SCAN+rVV10": 5.78, "HSE06-D3(BJ)": 6.88}, "band_edges_from_the_vacuum_eV": {"r²SCAN+rVV10": {"highest_filled": -7.85, "lowest_empty": -2.07}, "HSE06-D3(BJ)": {"highest_filled": -8.77, "lowest_empty": -1.89}}, "dipole_e_Å": -0.31, "positions_Å": "O68 11.74 6.12 13.35; O70 9.80 6.16 15.10; Si79 11.40 6.35 14.95; O80 12.15 7.78 15.38; O94 12.05 5.18 15.87"}, {"state": "TaF₅", "formula": "TaF₅", "bonded_neighbours_Å": {"Ta1": "F2 1.84, F5 1.84, F3 1.84, F6 1.88, F4 1.88"}, "bader_charges_e": {"Ta1": 3.21, "F6": -0.66}}, {"state": "the surface with 1 Ta in place of its Si atom, and 1 F adsorbed", "formula": "TaSi₂₈H₈O₅₈F", "other_starts_relaxed_by_dft_lie_higher_by_eV": [0.06, 0.1, 0.11], "bonded_neighbours_Å": {"Ta95": "F96 1.86, O70 1.91, O68 1.91, O93 1.92, O79 1.97"}, "bonds_that_tie_it_to_the_surface_Å": {"Ta95": [1.91, 1.91, 1.97]}, "ligands'_bonds_to_metal_atoms_Å": ["F: F96–Ta95 1.86"], "bader_charges_e": {"Ta95": 3.07, "F96": -0.65}, "gap_eV": {"r²SCAN+rVV10": 4.88, "HSE06-D3(BJ)": 6.16}, "band_edges_from_the_vacuum_eV": {"r²SCAN+rVV10": {"highest_filled": -7.94, "lowest_empty": -3.06}, "HSE06-D3(BJ)": {"highest_filled": -8.87, "lowest_empty": -2.7}}, "dipole_e_Å": -0.69, "positions_Å": "O68 11.76 6.18 13.50; O70 9.48 5.48 15.04; O79 12.41 7.94 15.58; O93 9.74 8.06 15.20; Ta95 11.00 6.62 15.20; F96 11.56 5.70 16.71"}, {"state": "SiF₄", "formula": "SiF₄", "bonded_neighbours_Å": {"Si1": "F4 1.56, F5 1.56, F2 1.56, F3 1.56"}, "bader_charges_e": {"Si1": 3.4, "F2": -0.85, "F3": -0.85, "F4": -0.85, "F5": -0.85}, "homo_lumo_gap_eV": {"r²SCAN+rVV10": 10.56, "HSE06-D3(BJ)": 11.58}, "positions_Å": "Si1 8.21 7.91 8.07; F2 9.23 9.08 8.27; F3 8.54 7.17 6.73; F4 8.32 6.91 9.26; F5 6.77 8.48 8.00"}]}, "run_times": ["r²SCAN+rVV10 relaxation in our DFT code, with the learned potential PET-MAD choosing the steps, 5 runs (95 to 96 atoms): 63 to 300 s each on 16 vCPUs (AMD EPYC, Intel Xeon).", "r²SCAN+rVV10 single point in our DFT code, with a search for lower electronic states, 5 runs (95 to 96 atoms): 66 to 275 s each on 16 vCPUs (AMD EPYC, Intel Xeon).", "search for low forms with the learned potential PET-MAD and D3(BJ), 5 runs (95 to 98 atoms): 2,053 to 6,068 s each on 16 vCPUs (AMD EPYC).", "rev-vdW-DF2 single point in our DFT code, with a search for lower electronic states, 2 runs (95 to 96 atoms): 69 to 82 s each on 16 vCPUs (AMD EPYC, Intel Xeon).", "RPBE single point in our DFT code, with a search for lower electronic states, 2 runs (95 to 96 atoms): 34 to 76 s each on 16 vCPUs (AMD EPYC, Intel Xeon Platinum 8375C).", "HSE06-D3(BJ) single point in our DFT code, with a search for lower electronic states (95 atoms): 17 s on one H200.", "ωB97M-V single point in our DFT code, with a search for lower electronic states (95 atoms): 24 s on one H200.", "search for a molecule's low forms with the learned potential OrbMol-v2, 2 runs (5 to 6 atoms): 13 to 18 s each on 8 vCPUs (AMD EPYC).", "r²SCAN+rVV10 relaxation of a molecule in our DFT code, with the learned potential OrbMol-v2 choosing the steps, 2 runs (5 to 6 atoms): 15 to 56 s each on 16 vCPUs (AMD EPYC, Intel Xeon).", "r²SCAN+rVV10 single point of a molecule in our DFT code, with a search for lower electronic states, 2 runs (5 to 6 atoms): 31 to 120 s each on 8 vCPUs (AMD EPYC, Intel Xeon).", "rev-vdW-DF2 single point of a molecule in our DFT code, with a search for lower electronic states, 2 runs (5 to 6 atoms): 22 to 24 s each on 8 vCPUs (AMD EPYC).", "RPBE single point of a molecule in our DFT code, with a search for lower electronic states, 2 runs (5 to 6 atoms): 10 to 13 s each on 8 vCPUs (AMD EPYC).", "HSE06-D3(BJ) single point of a molecule in our DFT code, with a search for lower electronic states (6 atoms): 132 s on 16 vCPUs (Intel Xeon).", "ωB97M-V single point of a molecule in our DFT code, with a search for lower electronic states (6 atoms): 57 s on 16 vCPUs (AMD EPYC).", "HSE06-D3(BJ) single point in our DFT code, with a search for lower electronic states (96 atoms): 14 s on one H100.", "ωB97M-V single point in our DFT code, with a search for lower electronic states (96 atoms): 28 s on one H100.", "HSE06-D3(BJ) single point of a molecule in our DFT code, with a search for lower electronic states (5 atoms): 26 s on 8 vCPUs (AMD EPYC).", "ωB97M-V single point of a molecule in our DFT code, with a search for lower electronic states (5 atoms): 57 s on 8 vCPUs (AMD EPYC)."]}